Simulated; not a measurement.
{"formula": "LiZr3In4", "space_group": "P4/mmm", "property": "optical response and colour of a metal", "method": {"name": "r²SCAN", "program": "dft", "known_error": "In our tests on 21 metals, its reflectance near 633 nm missed the measured one by 4 percentage points in the median, but by 19 to 28 in copper, TiN and AuAl₂, and in an earlier test by 38 in VN."}, "notes": ["The spectrum is that of independent particles, without local fields or spin–orbit coupling. The free electrons' damping isn't calculated, but taken as 0.1 eV. The transitions between bands are smeared by 0.1 eV, and their lifetimes, which would smooth peaks and dips, are left out.", "A reflectance is a flat surface's at normal incidence, and the colour is that of its mirror reflection in daylight. They and ε are means over polarisations. The film is free-standing and has that mean ε, and the sunlight is AM1.5G. The sphere is far smaller than the wavelength, and a value for a range is a mean over photon energy. The dip is the lowest clear local minimum from 390 to 750 nm, and its place is only rough.", "The lowest plasmon is taken as the first energy at which ε₁ rises through zero with an ε₂ under 2, or under 5 if that zero is sharp. The strongest peak of energy loss can lie far higher. Over 8 eV ε₁ often grazes zero, so the plasmon can be many eV wide, and another zero could have counted. Its energy hasn't been tested against measurement."], "structure": {"cell": {"a": 3.217, "c": 16.198}, "sites": [["Li", "1a", 0, 0, 0], ["Zr", "1b", 0, 0, 0.5], ["Zr", "2g", 0, 0, 0.2347], ["In", "2h", 0.5, 0.5, 0.1041], ["In", "2h", 0.5, 0.5, 0.3675]], "relaxed_in": "r²SCAN", "starting_structure": "a calculated one from the Alexandria database"}, "values": {"unscreened_plasma_energy_of_free_electrons_eV": 4.49, "least_unscreened_plasma_energy_over_polarisations_eV": 3.06, "polarisation_of_plasmon_and_onset": "across c", "lowest_plasmon_eV": 13.99, "interband_onset_eV": null, "reflectance_percent": {"450 nm": 50, "550 nm": 49, "633 nm": 51, "650 nm": 51}, "permittivity_at_633_nm": {"ε1": 3.5, "ε2": 20}, "dip_in_reflectance": {"wavelength_nm": 520, "reflectance_percent": 48}, "interband_ε2": {"0.5 eV": 20, "0.75 eV": 26, "1 eV": 23, "1.25 eV": 22, "1.5 eV": 22, "2 eV": 19, "3 eV": 18, "5 eV": 8.6}, "colour_CIELAB": {"L*": 75, "a*": 2, "b*": -1, "C*": 2}, "sunlight_absorbed_by_an_opaque_piece_percent": 46, "daylight_through_a_10_nm_film_percent": 24, "width_of_hyperbolic_range_eV": 0.0, "absorption_of_a_small_sphere_in_water_um2_per_um3": {"400 to 700 nm": 12, "700 to 1350 nm": 5.5}, "mean_interband_ε2_from_800_to_2500_nm": 23}, "ground_state": {"method": "r²SCAN", "program": "dft", "energy_above_hull_meV_per_atom": 4, "magnetic_order": "none"}, "notes_on_the_results": {"notes": ["The free electrons' plasma energy is 4.49 eV (5.1 across c and 3.1 along c). The plasmon is given for light polarised across c, where the crystal conducts best. That polarisation's ε₁ first rises through zero at 1.23 eV, but with an ε₂ of 24 that is too damped to count as a plasmon. The lowest zero that is sharp, or has little loss, is the plasmon at 13.99 eV.", "Up to 8 eV, the mean ε₂ of the transitions between bands has a local peak of 26 at 0.7 eV. For light polarised across c, the ε₂ of the transitions between bands is already over 1 at 0.3 eV, the lowest energy that is looked at, so no onset is given. A clear window, in which it stays under 1 just above the plasmon, is looked for only where the plasmon lies under 5 eV.", "The absorption of a small sphere of it in water has no strong, clear peak between 0.5 and 5 eV, but rises to 59 μm² per μm³ by 5 eV. The sphere's plasmon needs ε₁ near −3.5 and a small ε₂.", "From 0.60 eV to 1.22 eV, ε₁ is negative for one polarisation and positive for another, and that is the widest of several such stretches. But to count as hyperbolic it has to be larger in size than ε₂ in both, and no such range is 0.05 eV wide. Within that stretch it comes nearest at 0.89 eV, where ε is −9.8 + 26i across c and 8.7 + 24i along c."]}, "run_times": {"this_property": ["r²SCAN single point with independent-particle optics (8 atoms, 392 k-points, 111 bands, k·p interpolation between the k-points): 2.2 min on 4 vCPUs (Intel Xeon)."]}}